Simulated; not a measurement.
{"series": "The resistance of the Σ89 (850)[001] symmetric tilt boundary in cubic conductors", "what_changes": "the conductor, and with it any crystal structure and the boundary's lowest form, such as which element lies on its plane", "about": "These values are gathered from the members' own records, and the series may have further members that aren't given here. A pair of members is compared in the methods that have both. The methods disagree on it if two put it in opposite orders, each by more than any stated margin, and it's otherwise too close to tell if one is within that margin. Signs are counted likewise. A percentage is null where the mean size is within the margin. Agreement between methods doesn't show that they're right.", "quantities": [{"quantity": "the specific resistance at 300 K, in fΩ m²", "methods_and_checks": [{"for": ["Cu (fcc)", "Al (fcc)", "Rh (fcc)"], "about": "Landauer transmission from plane-wave DFT, in r²SCAN, PBEsol and LAK (the meta-GGA of Lebeda, Aschebrock and Kümmel), across one flat, ordered boundary that r²SCAN relaxed from potentials' proposals. The resistance leaves out the perfect crystals' ballistic one. This method missed its lab check. As a share of what measured polycrystals show for each boundary crossed, which is itself uncertain by up to twofold, the median resistance of clean coincidence boundaries was about 90% in Al, 20% in Cu and 20% in Ni. Against less certain measurements it was about 50% in Au and 80% in Mo. Aluminium's coherent twin resisted 9 times as much as in its one measurement, in each of two programs. Earlier studies by this method missed too, as real boundaries in bulk metals resisted more than the calculated ones."}, {"for": ["Ir (fcc)"], "about": "Landauer transmission from plane-wave DFT, in r²SCAN, PBEsol, LAK (the meta-GGA of Lebeda, Aschebrock and Kümmel) and PBEsol+SOC (with spin–orbit coupling), across one flat, ordered boundary that r²SCAN relaxed from potentials' proposals. The resistance leaves out the perfect crystals' ballistic one. This method missed its lab check. As a share of what measured polycrystals show for each boundary crossed, which is itself uncertain by up to twofold, the median resistance of clean coincidence boundaries was about 90% in Al, 20% in Cu and 20% in Ni. Against less certain measurements it was about 50% in Au and 80% in Mo. Aluminium's coherent twin resisted 9 times as much as in its one measurement, in each of two programs. Earlier studies by this method missed too, as real boundaries in bulk metals resisted more than the calculated ones."}], "members": [{"member": "Cu (fcc)", "r²SCAN": 0.128, "PBEsol": 0.126, "LAK": 0.132}, {"member": "Al (fcc)", "r²SCAN": 0.413, "PBEsol": 0.363, "LAK": 0.426}, {"member": "Ir (fcc)", "note": "In the transmission's longer slab r²SCAN leaves a force of 0.11 eV/Å on a relaxed atom.", "r²SCAN": 0.507, "PBEsol": 0.5, "LAK": 0.531, "PBEsol+SOC": 0.536}, {"member": "Rh (fcc)", "note": "In the transmission's longer slab r²SCAN leaves a force of 0.10 eV/Å on a relaxed atom.", "r²SCAN": 0.313, "PBEsol": 0.322, "LAK": 0.302}], "agreement": {"margin": 0.02, "all methods": {"on_each_member's_sign": {"agree": 4, "disagree": 0}, "on_each_pair's_order": {"agree": 6, "disagree": 0}}, "PBEsol against r²SCAN": {"on_each_member's_sign": {"agree": 4, "disagree": 0}, "on_each_pair's_order": {"agree": 6, "disagree": 0}, "mean_difference": -0.0125, "mean_absolute_difference_as_percent_of_the_mean_size": 5.0, "mean_absolute_difference_in_changes_between_members_as_percent_of_their_mean_size": 14.7}, "LAK against r²SCAN": {"on_each_member's_sign": {"agree": 4, "disagree": 0}, "on_each_pair's_order": {"agree": 6, "disagree": 0}, "mean_difference": 0.0075, "mean_absolute_difference_as_percent_of_the_mean_size": 3.8, "mean_absolute_difference_in_changes_between_members_as_percent_of_their_mean_size": 9.2}}}]}